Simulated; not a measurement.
{"formula": "LiCaPO4", "space_group": "P31c", "property": "spin–orbit splittings at the band edges", "method": {"name": "r²SCAN with spin–orbit coupling", "program": "dft", "known_error": "In our tests on 11 semiconductors with no atom heavier than tellurium, r²SCAN's split-off energies were typically 5% under the measured ones (in Carrier and Wei, arXiv:cond-mat/0403409), while its gaps are usually too narrow, and its spin splittings have had only one test against measurement (Sakano et al., arXiv:1205.3005)."}, "notes": ["The bands, and so the gap, were made self-consistent with spin–orbit coupling, with no atom moved.", "The remaining notes are on the crystal's structure and ground state.", "The gap in r²SCAN is typically 20 to 30% too narrow, by our tests."], "values": {"r²SCAN_gap_without_the_coupling_eV": 5.79, "r²SCAN_gap_with_the_coupling_eV": 5.79, "valence_top_at": "Γ", "conduction_bottom_at": "Γ", "valence_spin_splitting_meV": 0, "valence_spin_splitting_coefficient_α_eV_Å": "under 0.05", "conduction_spin_splitting_meV": 0, "conduction_spin_splitting_coefficient_α_eV_Å": "under 0.05"}, "structure": {"cell": {"a": 7.493, "c": 9.98}, "sites": [["Li", "6c", 0.0415, 0.234, 0], ["Ca", "6c", 0.0157, 0.533, 0.2226], ["P", "2a", 0, 0, 0.245], ["P", "2b", "1/3", "2/3", 0.5002], ["P", "2b", "1/3", "2/3", 0.9287], ["O", "2a", 0, 0, 0.3998], ["O", "2b", "1/3", "2/3", 0.0829], ["O", "2b", "1/3", "2/3", 0.3452], ["O", "6c", 0.1036, 0.8786, 0.1917], ["O", "6c", 0.1646, 0.4589, 0.5543], ["O", "6c", 0.2144, 0.4464, 0.8718]], "relaxed_in": "r²SCAN", "starting_structure": "a measured one from the Crystallography Open Database"}, "ground_state": {"method": "r²SCAN", "program": "dft", "energy_above_hull_meV_per_atom": 4, "magnetic_order": "none"}, "notes_on_the_results": {"notes": ["Without the coupling, neither edge is a threefold level that lies clear of the other bands, so no split-off energy is given.", "Spins at the valence edge: the band's two branches lie within 1 meV of each other. Near Γ they have no splitting that is linear in k, or one with a coefficient under 0.05 eV Å.", "Spins at the conduction edge: the band's two branches lie within 1 meV of each other. Near Γ they have no splitting that is linear in k, or one with a coefficient under 0.05 eV Å."]}, "run_times": {"this_property": ["r²SCAN+SOC single point with band energies (42 atoms, 3×3×3 k-mesh, with a search for the band edges over many further k-points): 1.8 min on 16 vCPUs (AMD EPYC)."]}}